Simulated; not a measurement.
{"film": "amorphous In–Ga oxide (In:Ga = 1:5)", "defect": "an oxygen vacancy", "method": "Plane-wave PAW DFT in VASP 6.6.1, with the potentials In_d, Ga_d_GW, Zn, O and H, at 450 eV, in a periodic amorphous cell of about 72 metal atoms, made self-consistent at the one k-point (¼, ¼, ¼). Each run begins with a rough one in PBEsol, which in a charged cell gives a BRMIX warning, as it starts from neutral atoms. Every run is a single point at a structure that r²SCAN relaxed in our DFT code, in a cell that a learned potential had quenched. A defect's structure is a minimum from a search about one site. It needn't be the lowest there, nor its charge the stable one. The cell has one defect for about 100 O, and a uniform background cancels any charge. Its O are matched to the perfect film's by the least movement, which also names any vacant site, and a distance from the defect is from the nearest of that site and its H. r²SCAN and LAK are meta-GGAs, and HSE06 is a screened hybrid. A shift is a core electron's binding energy, as XPS sees it, less its element's mean in the perfect cell. An initial-state shift has no hole, and is that of the depth of r²SCAN's 1s level, for the metals too. A shift with the hole comes from the cost in total energy of taking an electron from one atom's O 1s, In 3d, Ga 2p or Zn 2p shell and out of the cell, while the valence electrons relax, without spin, and the atoms and the other core electrons are held. That cost less the 1s level's depth is set against its mean over eight O, or two atoms of that metal, drawn at random from the perfect cell, and the difference is added to the initial-state shift. A defect's cell is aligned with the perfect one on the levels of the half of the atoms that lie furthest from the defect. The atoms described are any hydroxyl's O, the nearest metal to any H on metal and, where electrons are trapped, the nearby metal or pair of metals whose spheres gain most s electrons in r²SCAN. Beside an H, those must also match the metals that hold the electrons in our DFT code. If that leaves no O or no metal, the most changed one is added, which is that within 4 Å whose 1s level the defect moves most, up or down. In, Ga and Zn count as bonded to O within 2.65, 2.35 and 2.5 Å, and to H within 2.45, 2.2 and 2.25, and H to O within 1.3.", "film's_making": "The film is modelled by 8 cubic, periodic and stoichiometric cells of 180 atoms, with no surface and no hydrogen of their own. A learned potential cooled each from a melt, at 10 K/ps from 1,900 to 700 K, at no pressure. r²SCAN relaxed the cells to zero pressure, though a cube keeps a shear stress of about 1 GPa, and aged them: it put a vacancy (neutral, and +2) or a proton at each O, or a hydride beside each metal atom, relaxed, undid that and relaxed again, and kept any form that was over 0.04 eV lower with no O–O or metal–metal bond. A wider search can still find lower ones. A sputtered or ALD film isn't made so, and its structure may differ.", "known_errors": "An initial-state shift can have the wrong sign beside a defect: in our first 450 or so defects, r²SCAN's hole added 0.4 to 1.0 eV at a hydroxyl, and took 0.3 to 1.0 eV from a metal with trapped electrons, 0.2 ± 0.1 from a hydride's metal and 0.1 ± 0.2 from an O beside a vacancy. Beside a charged defect that was alone, with no free carriers, the shifts would be roughly 0.2 eV higher for each positive charge and lower for each negative one, which can be 100% of them, and that isn't added. The few drawn atoms leave the zero of the shifts with a hole unsure by about 0.04 eV, or 8% of a shift of 0.5 eV. In five defects' cells, a cutoff of 600 eV or four k-points moved r²SCAN's shifts by at most 0.01 eV, or 2% of their mean size. Between gases, such shifts were within about 5% of those of PySCF with all electrons, though each metal had only two or three gases. No larger cell was tried, and no second code has repeated a film.", "lab_check": "Against hydroxyls' measured O 1s shifts in eight crystalline hydroxides and oxyhydroxides, r²SCAN's were 14% (0.16 eV) off on average, mostly too small, which passes our bar of 25%. LAK's and HSE06's were 12% off. In amorphous InGaZnO₄, ZnGa₂O₄ and ZnAl₂O₄, seven separations of O 1s from a metal's line, less the same in that metal's own oxide, were 92% (0.23 eV) off in r²SCAN, which misses that bar, though the sources themselves scatter by 0.1 to 0.3 eV. The shifts of metal–metal bonds in GaSe and InSe had the right sign and were 33% too small, but are too few for a test. No shift at a vacancy or a hydride was checked.", "series": "XPS shifts: oxygen vacancies in amorphous In–Ga oxide (In:Ga = 1:5)", "cell": {"name": "cell 7, site 123", "atoms_with_no_defect": "In12 Ga60 O108", "side_Å": 12.94, "film's_density_g/cm³": 5.5}, "charge": "+2", "metals_about_the_vacant_site_in_the_perfect_film": "In2Ga2", "atoms_within_4_Å_of_the_defect_or_described_below,_by_their_numbers_in_this_cell,_xyz_in_Å": "the vacant site: 0.00 0.00 0.00; Ga 15: -0.35 1.04 1.25; O 138: -0.30 -0.77 1.51; O 110: 1.39 1.54 0.78; Ga 44: 1.91 0.75 -0.85; O 151: 0.51 0.92 -2.08; In 0: -1.83 -1.35 -1.05; O 88: -1.83 1.66 0.49; O 169: 2.43 -0.92 -0.15; O 103: -0.04 -1.99 -1.97; In 1: 1.79 -1.24 1.88; Ga 59: -1.23 1.88 -2.14; O 154: -2.36 0.45 -2.08; Ga 36: -2.00 -1.65 1.91; O 108: -1.63 -2.93 0.51; O 97: -3.22 -0.91 0.65; O 111: -0.66 3.22 -1.04; O 119: -0.14 1.92 2.92; In 7: 0.84 -0.76 -3.41; O 162: 1.43 -3.19 0.83; Ga 64: 1.73 1.93 2.65; O 124: -2.47 0.15 2.90; Ga 24: -3.32 1.14 1.57; Ga 49: 2.72 -2.73 -0.51; O 82: 2.05 0.28 3.33; Ga 28: -0.18 -3.94 0.14", "about_this_form": ["The film doesn't go back once this defect is undone, so its changes include a lasting rearrangement."], "atoms": [{"line": "O 1s of atom 110", "is": "the most changed O within 4 Å", "neighbours_(and_how_many_O_each_metal_has)": "Ga at 1.88 Å (4 O), Ga at 1.88 Å (4 O), Ga at 1.94 Å (4 O)", "from_the_defect_Å": 2.22, "in_the_perfect_film": "Ga at 1.87 Å (4 O), Ga at 1.94 Å (5 O), Ga at 1.96 Å (5 O)", "moved_from_there_Å": 0.57, "initial-state_shift_in_r²SCAN_eV": 1.0, "of_which_the_change_from_the_perfect_film_eV": 0.94, "shift_with_the_hole_eV": {"r²SCAN": 1.09, "LAK": 1.13, "HSE06": 1.12}}, {"line": "Ga 2p of atom 64", "is": "the most changed metal within 4 Å", "neighbours": "O at 1.78, 1.82, 1.89 and 1.94 Å; nearest metal Ga at 2.66 Å", "from_the_defect_Å": 3.71, "in_the_perfect_film": "O at 1.80, 1.82, 1.87 and 1.89 Å; nearest metal Ga at 2.75 Å", "moved_from_there_Å": 0.31, "initial-state_shift_in_r²SCAN_eV": 0.56, "of_which_the_change_from_the_perfect_film_eV": 0.5, "shift_with_the_hole_eV": {"r²SCAN": 0.61, "LAK": 0.6, "HSE06": 0.64}}], "other_atoms_within_4_Å": {"columns": "the atom (and its neighbours), its distance from the defect in Å, its initial-state shift in r²SCAN, and the change in that from the perfect film, in eV", "rows": ["Ga 15 (4 O, was 5 O) 1.67 0.42 0.25", "O 138 (InGa2) 1.72 0.37 0.48", "Ga 44 (4 O, was 5 O) 2.22 0.58 0.32", "O 151 (InGa2) 2.33 0.47 0.31", "In 0 (5 O) 2.50 0.05 0.14", "O 88 (Ga3) 2.52 0.34 0.09", "O 169 (InGa2) 2.60 0.34 0.19", "O 103 (In2Ga) 2.80 -0.52 0.13", "In 1 (6 O) 2.88 -0.04 -0.30", "Ga 59 (4 O) 3.10 0.27 0.20", "O 154 (InGa2) 3.18 -0.03 0.07", "Ga 36 (5 O, was 4 O) 3.23 0.25 -0.01", "O 108 (InGa2) 3.39 -0.20 -0.47", "O 97 (InGa3, was Ga3) 3.41 -0.19 -0.47", "O 111 (Ga3) 3.44 -0.01 -0.45", "O 119 (Ga3) 3.50 0.72 0.54", "In 7 (5 O) 3.59 -0.41 0.18", "O 162 (InGa3) 3.59 0.64 -0.16", "O 124 (Ga3) 3.81 0.26 0.45", "Ga 24 (5 O, was 4 O) 3.85 -0.16 -0.04", "Ga 49 (4 O) 3.89 0.31 -0.04", "O 82 (In2Ga) 3.92 0.10 0.18", "Ga 28 (4 O) 3.95 -0.02 -0.50"]}, "initial-state_shifts_in_r²SCAN_of_the_cell's_107_O": {"mean_change_from_the_perfect_film_of_the_14_within_4_Å_eV": 0.13, "greatest_eV": {"here": 1.11, "at_the_same_sites_in_the_perfect_film": 1.1}, "number_over_+0.8_eV": {"here": 7, "at_the_same_sites_in_the_perfect_film": 4}}, "rough_addition_to_the_shifts_beside_the_defect_if_it_were_alone,_with_no_background_or_free_carriers,_as_a_point_charge_in_the_film's_calculated_static_permittivity_eV": 0.44, "mean_seconds_for_one_hole_on_16_vCPUs,_with_the_last_two_starting_from_r²SCAN's_orbitals": {"the start in PBEsol": 246, "r²SCAN": 372, "LAK": 404, "HSE06": 2660}, "run_times": ["r²SCAN ground state, with core levels and field gradients, in VASP, 2 runs (179 to 180 atoms): 568 to 609 s each on 16 vCPUs (Intel Xeon).", "single points with a core hole in r²SCAN, then LAK, then HSE06, in VASP, 2 runs (179 atoms): 3,562 to 3,807 s each on 16 vCPUs (AMD EPYC, Intel Xeon).", "LAK ground state, with core levels and field gradients, in VASP (179 atoms): 756 s on 16 vCPUs (Intel Xeon).", "HSE06 ground state, with core levels and field gradients, in VASP (179 atoms): 3,271 s on 16 vCPUs (Intel Xeon)."]}